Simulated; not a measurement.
{"formula": "CrSbSe", "space_group": "P2_13", "property": "relaxed structure and formation energy", "method": {"name": "r²SCAN", "program": "dft", "known_error": "On compounds other than oxides and halides in our tests, it missed measured formation enthalpies by 0.06 eV per atom and volumes by 1.6% on average. Its competing phases and elements may have used any of our builds. Put on one zero, their energies agreed within 0.13 meV per atom in nine of ten, but about one magnetic run in fifty ended in another state."}, "notes": ["A learned potential took the relaxation's first steps, and DFT finished it. No distortion of lower symmetry was looked for, except any that an order of spins or orbitals brings, so the crystal may be unstable against one.", "The values with spin–orbit coupling rest on a further run, with no atom moved and the spins started along c. All the others leave it out.", "The hull is built from a list of measured and predicted phases of these elements, in the same method. Most of those were relaxed by a learned potential and then loosely by DFT, which in a few left the potential's cell as it was.", "In our tests the cohesive energies of 22 transition metals missed by 0.4 eV per atom on average, and a compound carries its elements' errors in proportion.", "Our list of phases has no other structure of this formula, so none was compared.", "r²SCAN can choose the wrong magnetic order, or give one to a crystal that really has none."], "caution": "Some of these results are doubtful; see the notes after them.", "structure": {"cell": {"a": 6.403}, "sites": [["Cr", "4a", 0.2627, 0.2627, 0.2627], ["Sb", "4a", 0.6282, 0.6282, 0.6282], ["Se", "4a", 0.866, 0.866, 0.866]], "relaxed_in": "r²SCAN", "before_relaxation": {"source": "a calculated one from the Alexandria database", "space_group": "P2_13", "cell": {"a": 6.394}, "sites": [["Cr", "4a", 0.2642, 0.2642, 0.2642], ["Sb", "4a", 0.6259, 0.6259, 0.6259], ["Se", "4a", 0.8677, 0.8677, 0.8677]]}}, "values": {"formation_energy_eV_per_atom": -0.412, "energy_above_hull_meV_per_atom": 95, "cohesive_energy_eV_per_atom": 3.27, "band_gap_eV": 0.74, "gap_is_direct": false, "least_direct_gap_eV": 1.12, "density_g_per_cm3": 6.39, "volume_Å3_per_atom": 21.87, "magnetic_order": "ferromagnetic", "kind_of_order_is_decided_in_this_method": true, "net_moment_μB_per_formula_unit": 3.0, "formation_energy_with_spin_orbit_eV_per_atom": -0.411, "band_gap_with_spin_orbit_eV": 0.69, "dimensions_of_bonding": 3, "is_polar": false, "nearest_neighbours_Å": {"Cr–Se": 2.6, "Sb–Se": 2.64}, "neighbours": {"Cr": "3 Se at 2.60 Å and 3 Sb at 2.74 Å", "Sb": "1 Se at 2.64 Å and 3 Cr at 2.74 Å [6 more Se at 3.58 to 3.65 Å]", "Se": "3 Cr at 2.60 Å and 1 Sb at 2.64 Å"}, "shortest_distances_of_other_pairs_Å": {"Sb–Sb": 3.92}, "lowest_mixture_of_other_formulas": [{"formula": "Cr3Se4", "space_group": "C2/m", "share_of_atoms": 0.583, "formation_energy_eV_per_atom": -0.826, "structure_is_from": "the Materials Project"}, {"formula": "Sb", "share_of_atoms": 0.25}, {"formula": "CrSb", "space_group": "P6_3/mmc", "share_of_atoms": 0.167, "formation_energy_eV_per_atom": -0.147, "structure_is_from": "the Materials Project"}], "energy_above_that_mixture_meV_per_atom": 95}, "notes_on_the_results": {"notes": ["Through its 3 Se, Cr shares corners with 6 Cr (Cr–Se–Cr 116°). That count leaves out Sb.", "The formation energy is relative to antiferromagnetic bcc Cr, rhombohedral Sb and trigonal Se.", "The band gap runs from the top of the valence bands at a point near k = (0.32, 0.31, 0) in the minority spin to the bottom of the conduction bands at a point near k = (0.09, 0, 0) in the other. The least direct gap within one spin lies at a point near k = (0.24, 0, 0). Here k is in the reciprocal axes of the conventional cell.", "Without a U, the gap in r²SCAN of a compound with moments on an open d shell can be several times too narrow."]}, "run_times": {"relaxation_and_ground_state": ["The learned potential PET-OMat, first guess at the structure, which DFT may not use (12 atoms): 9 s on 4 vCPUs (AMD EPYC).", "r²SCAN single point, 5 runs (12 atoms, spin-polarised): from 11 s to 24 s (both of those: 54 k-points, light settings) on 4 vCPUs (AMD EPYC), summing to 86 s.", "r²SCAN single point, 9 runs (spin-polarised): from 6 s (24 atoms, 3×3×3 k-mesh, light settings) to 40 s (24 atoms, 64 k-points) on 16 vCPUs (AMD EPYC), summing to 2.8 min.", "r²SCAN relaxation, 4 runs (spin-polarised): from 12 s (12 atoms, 5×5×5 k-mesh, 5 steps) to 59 s (48 atoms, 25 k-points, 4 steps) on 16 vCPUs, summing to 2.3 min.", "r²SCAN single point with band energies, 2 runs (12 atoms, 128 k-points, spin-polarised): 12 s (bands at 37 k-points) and 13 s (bands at 24 k-points) on 16 vCPUs.", "r²SCAN single point with band energies, 2 runs (12 atoms, spin-polarised): 29 s (54 k-points, bands at 19 k-points) and 35 s (128 k-points, bands at 21 k-points) on 4 vCPUs (AMD EPYC).", "r²SCAN+SOC single point with band energies (12 atoms, 54 k-points, bands at 19 k-points): 28 s on 16 vCPUs (AMD EPYC).", "Together these used 1.8 vCPU-hours."]}}